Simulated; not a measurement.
{"formula": "PbBiO(PO4)", "space_group": "P-1", "property": "refractive index and optical absorption", "method": {"name": "r²SCAN with spin–orbit coupling, by independent particles, with the shift that would give HSE06's gap without the coupling, and without excitons, local fields or phonons", "program": "dft", "known_error": "In our tests it missed 15 measured gaps of compounds of Tl, Pb or Bi by 0.4 eV on average, mostly too low, and eight refractive indices were 4% too high."}, "notes": ["Each transition is smeared by 0.1 eV, which limits how well an onset is placed.", "The remaining notes are on the crystal's structure and ground state.", "With spin–orbit coupling a gap in r²SCAN is usually too narrow, so it needn't be nearer the real one than the gap without."], "values": {"refractive_index_at_long_wavelengths": 2.04, "electronic_permittivity": 4.16, "refractive_index_at_589_nm": 2.1, "refractive_index_at_589_nm_by_polarisation": {"at 50° from c": 2.07, "at 40° from b": 2.09, "at 35° from a": 2.14}, "birefringence_at_long_wavelengths": 0.06, "birefringence_at_589_nm": 0.07, "abbe_number": 24, "onset_of_direct_absorption_at_1_per_μm_eV": 4.44, "onset_above_band_gap_eV": 0.08, "onset_of_direct_absorption_at_10_per_μm_eV": 4.62, "direct_absorption_at_589_nm_per_μm": 0, "efficiency_of_an_ideal_solar_cell_0.5_μm_thick_by_direct_absorption_percent": 0.0}, "structure": {"cell": {"a": 5.894, "b": 6.939, "c": 6.992, "alpha": 106.97, "beta": 108.67, "gamma": 102.01}, "sites": [["Pb", "2i", 0.1634, 0.1181, 0.3257], ["Bi", "2i", 0.3863, 0.7293, 0.9464], ["P", "2i", 0.186, 0.6581, 0.3615], ["O", "2i", 0.0211, 0.2384, 0.6394], ["O", "2i", 0.0619, 0.42, 0.2024], ["O", "2i", 0.2604, 0.9941, 0.9619], ["O", "2i", 0.3414, 0.6695, 0.5912], ["O", "2i", 0.3737, 0.781, 0.2907]], "relaxed_in": "r²SCAN", "starting_structure": "a calculated one from the Materials Project"}, "ground_state": {"method": "r²SCAN", "program": "dft", "energy_above_hull_meV_per_atom": 0, "magnetic_order": "none"}, "notes_on_the_results": {"notes": ["Every transition is moved up by 0.75 eV, which without the coupling would make the least direct gap 4.81 eV, as in HSE06. The coupling narrows r²SCAN's least direct gap by 0.37 eV, to 3.69 eV, which the shift makes 4.44 eV. It narrows r²SCAN's band gap by 0.31 eV, and the same change turns the 4.67 eV in HSE06 into 4.35 eV.", "Some polarisation reaches 1 per μm at 4.44 eV, and at 4.52 eV all of them do, a spread of 0.09 eV. The first polarisation lies at 48° from c and the last at 15° from b, 88° apart.", "Up to 11 eV, the mean ε₂, smoothed, has peaks of 4.9 at 5.8 eV and 5.1 at 7.4 eV.", "Without the coupling, by the same functional and shift, absorption would reach 1 per μm at 4.81 eV, which is 0.14 eV above its band gap of 4.67 eV; the spread between polarisations would be 0.14 eV; the index at 589 nm would be 2.05; the Abbe number would be 29.0; a film's efficiency would be 0.0%.", "The remaining notes are on the crystal's structure and ground state.", "Without spin–orbit coupling, a wide gap in r²SCAN of an oxide of Bi is typically within about 10% of the measured edge of absorption."]}, "run_times": {"this_property": ["r²SCAN single point (16 atoms, 48 k-points): 12 s on 4 vCPUs (AMD EPYC).", "r²SCAN single point (16 atoms, 180 k-points): 13 s on 16 vCPUs (AMD EPYC).", "HSE06 single point with band energies (16 atoms, 36 k-points, bands at 13 k-points): 27 s on 16 vCPUs (AMD EPYC).", "r²SCAN+SOC single point with band energies (16 atoms, 48 k-points, with a search for the band edges over many further k-points): 22 s on 16 vCPUs (AMD EPYC).", "r²SCAN+SOC single point with independent-particle optics (16 atoms, 100 k-points, 800-point k-mesh for the optics, 104 empty bands): 95 min on 16 vCPUs (AMD EPYC).", "r²SCAN single point with independent-particle optics, 2 runs (16 atoms, 52 empty bands): 2.4 min (80 k-points) and 2.8 min (100 k-points, 800-point k-mesh for the optics) on 16 vCPUs (AMD EPYC).", "Together these used 27 vCPU-hours."]}}